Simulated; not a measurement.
{"formula": "Sr2GeO4", "space_group": "Fddd", "property": "point defect", "of": {"defect": "interstitial H"}, "method": {"name": "HSE06 supercell at one k-point, with the atoms held where r²SCAN left them after a search in PBEsol, and corrected for its size", "program": "VASP 6.6.1, with our DFT code for the band gap and the permittivities, and pydefect 0.10.1 for the correction", "known_error": "Hydrogen's levels were 0.09 eV from measured ones on average in eight semiconductors, though in wide gaps it came out deep where a shallow state is also seen."}, "notes": ["Charges from +1 to −1 were calculated, in a supercell of 56 atoms whose images lie 10.5 Å apart. There, at one mean-value k-point, away from Γ, VASP relaxed ten defect structures with PBEsol, and then, with r²SCAN, the best at each charge that the defect held. A relaxation stops, often at its first step in the second functional, once it is predicted to gain under 4 meV more in the first or 8 meV in the second, and that gain is counted. One that runs out of steps may have up to 50 meV left. The size correction (after Kumagai and Oba) uses a static permittivity of 7.5 to 9.4 by axis.", "Only its likeliest places were calculated, so a lower one may have been missed. Only the nearest neighbours are listed, so longer bonds may be left out.", "The remaining notes are on the crystal's structure and ground state.", "The gap in r²SCAN is typically 20 to 30% too narrow, by our tests."], "caution": "Some of these results are doubtful; see the notes after them.", "values": {"host_band_gap_eV": 5.23, "stable_charges": null, "transition_levels": [{"charges": "+1/-1", "above_valence_band_eV": null, "below_conduction_band_eV": null}]}, "structure": {"origin_choice": 2, "cell": {"a": 6.574, "b": 10.463, "c": 13.05}, "sites": [["Sr", "16f", 0.125, 0.439, 0.125], ["Ge", "8a", 0.125, 0.125, 0.125], ["O", "32h", 0.0327, 0.2689, 0.4441]], "relaxed_in": "r²SCAN", "starting_structure": "a calculated one from the Alexandria database"}, "ground_state": {"method": "r²SCAN", "program": "our DFT code", "energy_above_hull_meV_per_atom": 22, "magnetic_order": "none"}, "notes_on_the_results": {"notes": ["VASP then ran HSE06 on four of the defect's structures and on the perfect cell, with the atoms held. Those are the states that were stable in r²SCAN or might become so, and the hybrid hasn't tested any other charge. The valence-band top is the perfect cell's highest level, moved by r²SCAN's step from its k-point to the true top, and the gap of 5.2 eV is HSE06's by our DFT code.", "As the Fermi level rises through the gap, the defect's charge seems to go from +1 to −1. (+1/−1) isn't settled: at a charge of 0, the study in r²SCAN, with self-interaction taken out, traps its electron, and the hybrid binds it less than that study does, and by under 0.6 eV if at all, on a structure from that study. Whatever that state's energy, the charges +1 and −1 cross 4.11 eV above the valence-band top and 1.13 eV below the conduction-band bottom, so the donor level is at least that deep. The charge of −1 may not be stable at all, since the state at a charge of 0 may lie lower.", "Counting from the valence-band top, the study from r²SCAN's energies, in the same gap, has (+1/−1) at 3.98 eV.", "At a charge of +1, it has 1 O at 1.06 Å. At a charge of −1, it has 1 Ge at 1.79 Å and 2 Sr at 2.37 to 2.51 Å.", "These further numbers aren't settled. A state at a charge of 0 isn't counted, since a carrier is bound less than in r²SCAN with its self-interaction taken out. If it is counted, then by HSE06's own states, at +1, 0 and −1, the metastable (+1/0) lies 0.36 eV below the conduction-band bottom.", "HSE06 often makes so wide a gap too narrow, by a few tenths of an eV or, in the widest, by over 2 eV, so levels may lie further from one edge or both than is given, and one just inside the true gap may be missed.", "The remaining notes are on the crystal's structure and ground state.", "The crystal lies 22 meV per atom above another structure of this formula, one from the Materials Project in space group Pna2_1."]}, "run_times": {"this_property": ["Our DFT code, r²SCAN single point (14 atoms, 45 k-points): 10 s on 4 vCPUs (AMD EPYC).", "Our DFT code, HSE06 single point with band energies (14 atoms, 3×3×3 k-mesh, bands at 2 k-points): 27 s on 16 vCPUs (AMD EPYC).", "Our DFT code, r²SCAN single point with band energies (14 atoms, 5×5×5 k-mesh, bands at 4 k-points): 11 s on 4 vCPUs (AMD EPYC).", "Our DFT code, r²SCAN DFPT Γ-point phonons, permittivity and Born charges with their ground state (14 atoms, 45 k-points, further k-points of its own for the field's response): 28 s on 16 vCPUs (AMD EPYC).", "pydefect, finite-size charge corrections, 15 runs: 2 to 3 s each on 4 vCPUs, summing to 37 s.", "Its runs, timed or not, include those on the perfect crystal, and the semilocal search for the defect's structures."]}}